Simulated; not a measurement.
{"formula": "Ba2GaHP4O14", "space_group": "P-1", "property": "Seebeck coefficient against doping and temperature", "of": {"carriers": "holes"}, "method": {"name": "Boltzmann equation at a constant relaxation time, on HSE06's bands with spin–orbit coupling, as our own script fitted them to its levels and r²SCAN's", "program": "The DFT code and BoltzTraP2 26.3.1", "known_error": "In our only tests with gaps over 1 eV in r²SCAN, on three oxides and TiCoSb, whose gaps reach 2.2 eV, it fell short of all 14 measured coefficients, typically by a third."}, "notes": ["BoltzTraP2 interpolated the bands from 236 k-points that symmetry leaves distinct, and misses further points near the edges by about 1 meV.", "Each mass is that of one parabolic band with as many holes and the same conductivity or Seebeck coefficient.", "The values without an axis are for grains of all orientations side by side. In so low a symmetry the axes are the conductivity's principal ones, which are found anew at each doping and temperature.", "While one sign of carrier conducts, the coefficient depends on how the relaxation time changes with energy, and not on its length. The second set of values has scattering in proportion to the density of states, which in doped crystals missed measurements by more, nearly always falling short, and sometimes had the wrong sign.", "Doping only moves the Fermi level in the static crystal's bands, which is crude at 10²¹ per cm³. Phonon drag and polarons are left out, and whether the crystal can be so doped or so heated isn't calculated.", "The remaining notes are on the crystal's structure and ground state.", "The gap in r²SCAN is typically 20 to 30% too narrow, by our tests."], "caution": "Some of these results are doubtful; see the notes after them.", "structure": {"cell": {"a": 4.796, "b": 7.635, "c": 8.546, "alpha": 107.99, "beta": 97.06, "gamma": 106.26}, "sites": [["Ba", "2i", 0.1582, 0.4728, 0.7411], ["Ga", "1a", 0, 0, 0], ["H", "1b", 0, 0, 0.5], ["P", "2i", 0.3757, 0.1698, 0.375], ["P", "2i", 0.4491, 0.8165, 0.1383], ["O", "2i", 0.1546, 0.1482, 0.4888], ["O", "2i", 0.2235, 0.1316, 0.8682], ["O", "2i", 0.2552, 0.2031, 0.2158], ["O", "2i", 0.2559, 0.8387, 0.9945], ["O", "2i", 0.3317, 0.671, 0.5304], ["O", "2i", 0.3357, 0.6119, 0.1401], ["O", "2i", 0.4176, 0.9586, 0.3131]], "relaxed_in": "r²SCAN", "starting_structure": "a measured one from the Crystallography Open Database"}, "values": {"net_doping_per_cm3": [1e+18, 1e+19, 1e+20, 1e+21], "seebeck_coefficient_microvolt_per_K": {"300 K": [710, 512, 314, 124], "600 K": [768, 570, 371, 173], "900 K": [804, 605, 407, 208]}, "seebeck_coefficient_with_scattering_by_density_of_states_microvolt_per_K": {"300 K": [671, 473, 276, 90], "600 K": [736, 538, 340, 143], "900 K": [774, 576, 378, 179]}, "seebeck_coefficient_by_axis_microvolt_per_K": {"best conducting": {"300 K": [716, 518, 320, 128], "600 K": [767, 569, 370, 170], "900 K": [795, 597, 398, 198]}, "second": {"300 K": [695, 497, 300, 116], "600 K": [765, 567, 369, 174], "900 K": [808, 610, 412, 216]}, "third": {"300 K": [725, 526, 327, 122], "600 K": [783, 584, 386, 190], "900 K": [835, 636, 438, 244]}}, "conductivity_over_relaxation_time_1e18_per_ohm_m_s": {"300 K": [0.0061, 0.061, 0.61, 5.3], "600 K": [0.0042, 0.042, 0.41, 3.7], "900 K": [0.0029, 0.029, 0.28, 2.6]}, "conductivity_over_relaxation_time_by_axis_1e18_per_ohm_m_s": {"best conducting": {"300 K": [0.011, 0.11, 1.1, 9.6], "600 K": [0.0074, 0.074, 0.73, 6.6], "900 K": [0.005, 0.05, 0.49, 4.4]}, "second": {"300 K": [0.0062, 0.062, 0.61, 4.9], "600 K": [0.0039, 0.039, 0.39, 3.4], "900 K": [0.0027, 0.027, 0.27, 2.4]}, "third": {"300 K": [0.0016, 0.016, 0.16, 1.4], "600 K": [0.0012, 0.012, 0.11, 1.0], "900 K": [0.00089, 0.0089, 0.088, 0.82]}}, "fermi_level_below_the_valence_band_top_eV": {"300 K": [-0.16, -0.1, -0.04, 0.04], "600 K": [-0.37, -0.25, -0.13, 0.0], "900 K": [-0.61, -0.43, -0.25, -0.06]}, "conductivity_mass_in_electron_masses": {"300 K": [4.6, 4.6, 4.7, 5.3], "600 K": [6.8, 6.8, 6.8, 7.7], "900 K": [9.8, 9.9, 10, 11]}, "seebeck_mass_in_electron_masses": {"300 K": [5.3, 5.3, 5.3, 4.7], "600 K": [4.2, 4.2, 4.2, 3.8], "900 K": [3.7, 3.7, 3.7, 3.4]}, "highest_power_factor_over_relaxation_time_1e10_W_per_m_K2_s": {"300 K": 9.2, "600 K": 11, "900 K": 11}, "doping_at_that_power_factor_per_cm3": {"300 K": 5e+20, "600 K": 8e+20, "900 K": 1e+21}, "seebeck_coefficient_at_that_power_factor_microvolt_per_K": {"300 K": 176, "600 K": 193, "900 K": 208}, "gap_of_these_bands_eV": 7.3}, "ground_state": {"method": "r²SCAN", "program": "dft", "energy_above_hull_meV_per_atom": 0, "magnetic_order": "none"}, "notes_on_the_results": {"notes": ["The bands are r²SCAN's, corrected by a fit to HSE06's own levels at 40 k-points. Near the edges the fit misses a point that is left out of it by about 3 meV, on average.", "The bands have a gap of 7.30 eV, against a gap of 6.16 eV in r²SCAN with spin–orbit coupling.", "Within 0.3 eV of their top, the valence bands have maxima at the zone-boundary point k = (0, 0.5, −0.5) (one valley), at a point near k = (0.23, 0.2, −0.54) (2 valleys, 0.16 eV lower), at the zone-boundary point k = (0.5, 0, 0) (one valley, 0.24 eV lower) and at a point near k = (−0.13, 0.17, 0.21) (2 valleys, 0.27 eV lower). Here k is in the reciprocal axes of the conventional cell. Valleys with a barrier of under 15 meV between them count as one.", "The highest power factor is sought among the dopings of 10¹⁷ to 10²¹ per cm³ that give the coefficient the carriers' own sign, and leave the Fermi level within 0.5 eV of the gap. At 900 K it is still rising at one of those limits."]}, "run_times": {"this_property": ["r²SCAN+SOC single point with band energies, 6 runs (22 atoms, 40 k-points): from 30 s (bands at 51 k-points) to 57 s (bands at 58 k-points) on 16 vCPUs, summing to 4.1 min.", "Gaussian-process model of a hybrid's correction to the bands, 3 runs: 1 to 3 s each on 4 vCPUs (Intel Xeon), summing to 6 s.", "HSE06+SOC single point with band energies, 2 runs (22 atoms, 16 k-points, light settings): 1.9 min (bands at 12 k-points) and 2.1 min (bands at 18 k-points) on 16 vCPUs (AMD EPYC).", "BoltzTraP2, band interpolation and Boltzmann transport (22 atoms, 12 bands, 236 irreducible k-points): 7 s on 4 vCPUs (Intel Xeon).", "BoltzTraP2, band interpolation and search for valleys (22 atoms, 12 bands, 236 irreducible k-points): 3 s on 4 vCPUs (Intel Xeon).", "Together these used 2.2 vCPU-hours."]}}